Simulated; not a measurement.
{"formula": "B4C", "space_group": "R-3m", "property": "the elastic constants, and the bulk, shear and Young's moduli", "method": {"name": "small strains, starting from the crystal as relaxed in vdW-DF3-opt2", "program": "VASP 6.6.1", "run_in": "vdW-DF3-opt2", "as_run": ["VASP strained the relaxed crystal, in vdW-DF3-opt2."], "in_general": "The cell is strained slightly along each independent direction, its atoms are relaxed, and the elastic constants are read from the stresses, in the ground state's own method and magnetic order. The moduli are Hill's means for a dense polycrystal at 0 K. They say how a perfect crystal gives at first, and nothing of when it yields or breaks. Our DFT code, VASP or ABINIT gives the forces and stresses, and our own scripts fit the constants to them. Outside our DFT code they also relax the atoms, and they correct VASP's stress for its cutoff.", "caveats": ["This is the ideal B₁₂(CCC) structure that was first published. Real boron carbide has mostly B₁₁C icosahedra and C–B–C chains, and a model of that is calculated apart."]}, "notes": ["VASP strained the relaxed crystal, in vdW-DF3-opt2."], "values": {"bulk_modulus_in_GPa": 230, "shear_modulus_in_GPa": 175, "Young's_modulus_in_GPa": 418}, "structure": {"cell": {"a": 5.629, "c": 12.077}, "sites": [["B", "18h", 0.108, 0.892, 0.386], ["B", "18h", 0.1658, 0.8342, 0.1406], ["C", "3a", 0, 0, 0], ["C", "6c", 0, 0, 0.1103]], "relaxed_in": "vdW-DF3-opt2", "starting_structure": "a calculated one from the Materials Project"}, "notes_on_the_results": {"notes": ["Elastic constants in GPa (atoms relaxed under strains of about 1%, x along a and y in the plane of a and b): C₁₁ = 501, C₁₂ = 119, C₁₃ = 77.0, C₃₃ = 523, C₄₄ = 142, C₁₄ = 18.1.", "A polycrystal, by Hill's mean: bulk modulus 230 GPa, shear modulus 175 GPa, Young's modulus 418 GPa, Poisson's ratio 0.20."]}, "run_times": {"this_calculation": ["The learned potential PET-OMat, finite-difference Hessian to precondition DFT's relaxation, 5 runs (15 atoms): 9 to 13 s each on 4 vCPUs, summing to 49 s.", "VASP, vdW-DF3-opt2 relaxation in a fixed cell for the elastic constants, 5 runs (15 atoms, 175 k-points): from 38 s (2 steps) to 90 s (3 steps) on 32 vCPUs, summing to 6.2 min.", "Together these used 3.3 vCPU-hours."]}}